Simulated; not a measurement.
{"formula": "AuSn5As4", "space_group": "I4/mmm", "property": "relaxed structure and formation energy", "method": {"name": "r²SCAN", "program": "dft", "known_error": "On compounds other than oxides and halides in our tests, it missed measured formation enthalpies by 0.06 eV per atom and volumes by 1.6% on average. Its competing phases and elements may have used any of our builds. Put on one zero, their energies agreed within 0.13 meV per atom in nine of ten, but about one magnetic run in fifty ended in another state."}, "notes": ["A learned potential took the relaxation's first steps, and DFT finished it. No distortion of lower symmetry was looked for, except any that an order of spins or orbitals brings, so the crystal may be unstable against one.", "The values with spin–orbit coupling rest on a further run, with no atom moved. All the others leave it out.", "The hull is built from a list of measured and predicted phases of these elements, in the same method. Most of those were relaxed by a learned potential and then loosely by DFT, which in a few left the potential's cell as it was.", "In our tests the cohesive energies of 22 transition metals missed by 0.4 eV per atom on average, and a compound carries its elements' errors in proportion.", "The states at the Fermi level are averaged over about 0.1 eV.", "A label such as Sn1 counts that element's sites, in the structure's order.", "The formation energy is relative to fcc Au, grey Sn and black As (not its usual form).", "Our list of phases has no other structure of this formula, so none was compared.", "r²SCAN puts grey tin, the reference for Sn, about 0.1 eV per atom too far below white tin, the metal (against the real difference in Mehl et al., arXiv:2010.07168). So a metal's formation energy can be about 0.1 eV too high for each Sn atom, as our fit to measured intermetallics also finds, with a wide scatter. That changes its energy above the hull only where elemental Sn is a competing phase."], "values": {"formation_energy_eV_per_atom": -0.051, "energy_above_hull_meV_per_atom": 37, "cohesive_energy_eV_per_atom": 3.17, "band_gap_eV": 0.0, "states_at_fermi_level_per_eV_per_atom": 0.4, "unenhanced_sommerfeld_coefficient_mJ_per_K2_per_mol_of_atoms": 0.95, "density_g_per_cm3": 7.66, "volume_Å3_per_atom": 23.63, "magnetic_order": "none", "formation_energy_with_spin_orbit_eV_per_atom": -0.046, "band_gap_with_spin_orbit_eV": 0.0, "states_at_fermi_level_with_spin_orbit_per_eV_per_atom": 0.41, "dimensions_of_bonding": 3, "is_polar": false, "nearest_neighbours_Å": {"Sn–As": 2.84, "Au–Sn": 2.87}, "neighbours": {"Au": "6 Sn at 2.87 Å [octahedron]", "Sn1": "4 Au at 2.87 Å and 2 As at 2.91 Å", "Sn2": "5 As (1 at 2.86 and 4 at 2.87 Å) and 1 Au at 2.87 Å", "Sn3": "6 As (1 at 2.84, 4 at 2.87 and 1 at 2.91 Å) [SnAs₆ octahedron]", "As1": "6 Sn (1 at 2.86, 4 at 2.87 and 1 at 2.91 Å)", "As2": "6 Sn (1 at 2.84, 4 at 2.87 and 1 at 2.91 Å)"}, "lowest_mixture_of_other_formulas": [{"formula": "SnAs", "space_group": "C2/m", "share_of_atoms": 0.8, "formation_energy_eV_per_atom": -0.077, "structure_is_by_analogy": true}, {"formula": "AuSn", "space_group": "P6_3/mmc", "share_of_atoms": 0.2, "formation_energy_eV_per_atom": -0.13, "structure_is_from": "the Materials Project"}], "energy_above_that_mixture_meV_per_atom": 37}, "structure": {"cell": {"a": 4.053, "c": 28.767}, "sites": [["Au", "2a", 0, 0, 0], ["Sn", "2b", 0, 0, 0.5], ["Sn", "4e", 0, 0, 0.0996], ["Sn", "4e", 0, 0, 0.3002], ["As", "4e", 0, 0, 0.1991], ["As", "4e", 0, 0, 0.3988]], "relaxed_in": "r²SCAN", "before_relaxation": {"source": "a calculated one from the Alexandria database", "space_group": "I4/mmm", "cell": {"a": 4.094, "c": 28.97}, "sites": [["Au", "2a", 0, 0, 0], ["Sn", "2b", 0, 0, 0.5], ["Sn", "4e", 0, 0, 0.0996], ["Sn", "4e", 0, 0, 0.3], ["As", "4e", 0, 0, 0.1997], ["As", "4e", 0, 0, 0.3988]]}}, "notes_on_the_results": {"notes": ["Through its 2 As, Sn1 shares corners with 10 Sn (Sn–As–Sn 89 to 180°). Through its 5 As, Sn2 shares edges with 8 Sn, and corners with 9 Sn (Sn–As–Sn 89 to 180°). Through its 6 As, Sn3 shares edges with 12 Sn, and corners with 6 Sn (Sn–As–Sn 179 to 180°). That count leaves out Au.", "The relaxed crystal is itself among the listed phases, one from Alexandria.", "No lower state came from starting with parallel or opposed spins."]}, "run_times": {"relaxation_and_ground_state": ["The learned potential PET-MAD, first guess at the structure, which DFT may not use (10 atoms): 10 s on 4 vCPUs (AMD EPYC).", "r²SCAN single point, 7 runs (10 atoms): from 10 s (49 k-points, spin-polarised) to 21 s (144 k-points, spin-polarised, light settings) on 4 vCPUs (AMD EPYC), summing to 95 s.", "r²SCAN single point, 4 runs (20 atoms, spin-polarised, light settings): from 11 s (72 k-points) to 18 s (100 k-points) on 16 vCPUs (AMD EPYC), summing to 57 s.", "r²SCAN relaxation, 2 runs (10 atoms, 6 steps): 7 s (243 k-points) and 12 s (400 k-points) on 16 vCPUs (AMD EPYC).", "r²SCAN single point with band energies (10 atoms, 200 k-points, bands at 106 k-points): 10 s on 16 vCPUs (AMD EPYC).", "r²SCAN single point with density of states (10 atoms, 81 k-points, 648-point k-mesh for the density of states): 20 s on 4 vCPUs (AMD EPYC).", "r²SCAN+SOC single point with density of states (10 atoms, 81 k-points, 648-point k-mesh for the density of states): 20 s on 16 vCPUs (AMD EPYC).", "Together these used 37 vCPU-minutes."]}}